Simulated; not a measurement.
{"material": "amorphous SiO₂/largely crystalline HfO₂ with an oxide layer of 50% Ra and 50% Th", "family": "dipole layers between amorphous silica and largely crystalline hafnia", "design": {"dopant": "Ra", "codopant": "Th", "share": 50}, "added_cations_1e14_per_cm2": {"Ra": 3.63, "Th": 3.63}, "method": "Learned potentials made this structure. NEP89 quenched the two films, and PET-MAD relaxed them, and then, with every mass set to 25 u, melted the middle of the stack at 5000 K, held it at 3200 K for 4.5 ps, cooled it to 1400 K in 9 ps and then to 100 K, and relaxed it. r²SCAN at 500 eV (PAW, Γ point, dipole correction) then relaxed it for up to 12 steps, towards 0.12 eV/Å. Atoms tagged 0 stayed where the potentials put them, and those tagged 2 moved as one body. The undoped stacks' and crystalline oxides' values were calculated beforehand in the DFT code, with the same PAW files. A threshold shift is the vacuum step of a blank, which is the same stack with a layer of HfO₂, less this stack's.", "check_against_measurements": "This method missed its check: for six elements, differences between mean shifts were 0.32 V off, where 0.25 was allowed and predicting no change gives 0.44. That supports a large change's direction, and not its size. The other quantities are unchecked. No measured shift was compared for Ra. No measured shift was compared for Th.", "limits": "There is no silicon channel, gate metal or fixed charge, and the layer was put at the interface by hand. The potentials have no explicit long-range electrostatics. PET-MAD's energies favour large dipoles more than r²SCAN's do, so it probably exaggerates differences between layers. The slab's free faces can set its gap. The melt's height is fixed by an assumed volume for each oxide, which the added thickness mostly repeats.", "note": "This is one small glass. Its step scatters from glass to glass by 0.6 to 1.2 V, depending on the layer, so only the mean of many is a prediction. A state's shares are as the DFT code divides it among the atoms, and another division would give other shares.", "zero_of_the_shifts": "The blank only adds HfO₂ to HfO₂, which should shift nothing, yet its vacuum step lies 0.26 ± 0.05 V from that of the stack with no layer, for an unknown cause. So the zero of these shifts is unsure by about that much, and those from the blank were mostly more negative than the measured ones.", "threshold_shift_of_all_cells_V": {"mean": -0.759, "standard_error": 0.076, "cells": 128, "mean_from_the_stack_with_no_layer": -0.494}, "r2SCAN": {"vacuum_step_hafnia_less_silica_eV": -0.544, "slab_gap_eV": 4.421, "highest_filled_state_shares": {"O": 0.94, "Si": 0.04, "Hf": 0.0, "Ra": 0.01, "Th": 0.01}, "lowest_empty_state_shares": {"O": 0.62, "Si": 0.1, "Hf": 0.1, "Ra": 0.06, "Th": 0.13}, "threshold_shift_V": -0.845, "largest_force_left_eV_per_angstrom": 1.669, "dopants": {"Ra": {"effective_coordination_number": 5.38, "oxygen_bond_angstrom": 2.79, "share_of_its_oxygens_on_Si": 0.42, "share_of_its_oxygens_on_Hf": 0.53}, "Th": {"effective_coordination_number": 4.29, "oxygen_bond_angstrom": 2.264, "share_of_its_oxygens_on_Si": 0.71, "share_of_its_oxygens_on_Hf": 0.12}}, "Si_O_Si_bridges": 40, "oxygens_on_one_Si": 16, "O_O_bonds": 0}, "structure_from_the_learned_potentials": {"cell_angstrom": [10.5, 10.5, 30.0], "elements": "O O O Si O O Si Si O O O O O O Si O O Si Si O O O Si O O Si Si Si Si O O O Si Si O O O O O O O O O Si O Si O O O O O O Si Si Si O Si O Si O Si O O Si O Si Si O O O O O O O Hf O O O Hf O O O Hf O O O O Hf Hf Hf O Hf Hf Hf O Hf Hf O Hf O Hf Hf O O O Hf Hf O O O O O Hf O O O Hf O O O Hf Hf O Hf O Hf Hf O O O O O O O O O Hf O O O O O O O O O O O Ra Ra Th O O O Th Th O O O Ra Ra O O Th", "tags": "00101011101100111000011000001111010101111000110011001100011111110000110021212221121112122211212111211121221221111212221222212111111222112222121211111111111111111111", "positions_angstrom": [[1.993, 1.491, 8.876], [4.124, 2.274, 7.479], [10.001, 10.107, 12.359], [9.264, 4.665, 5.954], [8.597, 8.825, 9.867], [5.684, 2.677, 5.447], [4.549, 9.727, 9.545], [4.796, 1.654, 11.494], [8.355, 0.73, 10.526], [8.797, 4.752, 7.509], [6.601, 7.165, 12.064], [0.749, 5.56, 9.333], [2.145, 7.383, 7.939], [10.11, 0.345, 8.631], [5.186, 4.253, 10.055], [2.493, 7.433, 14.128], [3.181, 1.844, 11.464], [0.971, 0.713, 7.868], [4.201, 2.12, 5.873], [4.209, 0.537, 5.511], [8.827, 8.846, 5.964], [8.222, 1.596, 13.057], [8.655, 10.309, 9.242], [0.707, 1.694, 6.586], [6.186, 9.282, 5.944], [2.077, 8.446, 6.706], [9.853, 7.606, 6.274], [4.667, 9.713, 6.332], [4.768, 2.87, 14.092], [4.081, 7.831, 12.123], [8.894, 6.219, 10.109], [3.699, 3.727, 9.514], [0.854, 7.152, 8.904], [9.949, 4.967, 10.179], [7.365, 2.613, 7.578], [5.61, 3.031, 11.05], [4.688, 10.034, 7.92], [3.01, 9.64, 9.968], [0.368, 6.216, 15.055], [0.497, 7.98, 10.269], [4.51, 9.191, 14.45], [10.065, 7.369, 7.9], [2.804, 2.816, 5.3], [7.881, 3.848, 8.496], [5.212, 0.454, 10.462], [8.53, 0.344, 12.168], [1.689, 9.894, 7.311], [1.978, 3.761, 7.577], [9.003, 3.69, 9.7], [4.916, 5.726, 10.688], [3.549, 8.567, 6.031], [7.71, 10.076, 7.967], [3.441, 8.548, 13.432], [0.985, 4.827, 15.664], [2.926, 2.761, 8.446], [8.186, 3.61, 5.281], [1.425, 3.113, 6.192], [5.34, 8.32, 9.921], [7.687, 8.074, 12.867], [7.43, 9.638, 12.542], [5.232, 7.266, 11.167], [0.671, 2.102, 11.945], [3.997, 3.962, 13.209], [9.38, 7.672, 10.593], [9.304, 6.249, 5.538], [7.235, 2.443, 5.956], [7.643, 9.903, 6.357], [7.726, 0.898, 5.665], [6.468, 4.448, 9.059], [0.092, 4.526, 16.975], [0.268, 4.088, 5.621], [0.856, 7.983, 5.723], [8.337, 4.794, 24.666], [4.03, 10.109, 19.086], [1.793, 3.042, 24.29], [5.482, 8.654, 17.289], [8.335, 1.295, 24.662], [0.322, 10.043, 22.905], [9.708, 8.292, 23.191], [4.613, 3.101, 19.271], [9.807, 3.112, 19.06], [0.32, 3.044, 22.903], [5.228, 8.406, 19.233], [7.172, 4.526, 20.225], [9.577, 4.82, 21.066], [3.045, 10.05, 22.707], [4.107, 8.291, 21.039], [1.794, 10.043, 24.292], [1.794, 6.541, 24.286], [7.045, 6.542, 24.294], [1.782, 1.372, 20.418], [2.886, 3.006, 20.497], [4.46, 8.294, 23.188], [2.642, 10.073, 20.561], [3.088, 8.295, 24.658], [8.334, 10.206, 20.522], [2.756, 6.557, 20.63], [4.247, 4.936, 21.037], [7.041, 3.042, 24.291], [6.47, 9.785, 19.986], [5.427, 5.072, 19.352], [8.562, 3.003, 20.555], [0.645, 1.294, 24.718], [4.093, 6.642, 19.071], [3.088, 4.792, 24.657], [9.708, 1.293, 23.191], [0.442, 4.76, 18.939], [5.897, 8.296, 24.719], [5.57, 3.042, 22.9], [4.282, 1.294, 21.056], [7.325, 1.6, 19.776], [1.728, 4.714, 20.598], [5.404, 1.139, 19.343], [3.046, 6.544, 22.702], [1.483, 6.663, 18.9], [5.572, 6.544, 22.904], [4.455, 1.292, 23.191], [0.647, 4.795, 24.716], [9.202, 8.254, 21.015], [8.296, 10.043, 22.707], [7.043, 10.043, 24.291], [9.706, 4.793, 23.191], [8.338, 8.293, 24.664], [0.228, 8.205, 19.469], [0.647, 8.29, 24.717], [8.266, 6.324, 20.6], [3.82, 3.369, 17.105], [2.57, 4.825, 16.105], [9.284, 9.638, 18.866], [0.756, 3.689, 14.492], [2.213, 3.352, 18.42], [8.294, 6.543, 22.708], [0.322, 6.542, 22.897], [5.896, 4.793, 24.715], [7.63, 10.358, 16.116], [6.178, 3.079, 14.813], [4.459, 4.792, 23.186], [5.894, 1.292, 24.717], [3.041, 3.038, 22.704], [3.087, 1.294, 24.666], [5.078, 1.509, 17.371], [8.292, 3.046, 22.707], [9.492, 1.243, 21.115], [5.574, 10.044, 22.898], [10.487, 4.757, 11.67], [1.499, 9.588, 18.837], [9.489, 6.46, 19.009], [5.111, 1.502, 13.102], [7.978, 7.882, 16.891], [0.298, 0.991, 17.496], [0.31, 8.255, 14.066], [2.252, 9.613, 12.989], [8.087, 7.719, 14.358], [5.152, 4.786, 17.395], [1.86, 3.72, 12.555], [1.474, 0.23, 11.216], [9.16, 7.618, 12.185], [3.749, 2.326, 15.273], [1.515, 8.252, 21.006], [8.351, 3.974, 13.518], [2.993, 7.565, 16.684], [0.366, 9.132, 15.91], [6.661, 6.912, 19.499], [5.804, 0.378, 15.49]]}, "structure_after_r2SCAN": {"cell_angstrom": [10.5, 10.5, 30.0], "elements": "O O O Si O O Si Si O O O O O O Si O O Si Si O O O Si O O Si Si Si Si O O O Si Si O O O O O O O O O Si O Si O O O O O O Si Si Si O Si O Si O Si O O Si O Si Si O O O O O O O Hf O O O Hf O O O Hf O O O O Hf Hf Hf O Hf Hf Hf O Hf Hf O Hf O Hf Hf O O O Hf Hf O O O O O Hf O O O Hf O O O Hf Hf O Hf O Hf Hf O O O O O O O O O Hf O O O O O O O O O O O Ra Ra Th O O O Th Th O O O Ra Ra O O Th", "tags": "00101011101100111000011000001111010101111000110011001100011111110000110021212221121112122211212111211121221221111212221222212111111222112222121211111111111111111111", "positions_angstrom": [[1.993, 1.491, 8.876], [4.124, 2.274, 7.479], [9.864, 10.067, 12.258], [9.264, 4.665, 5.954], [8.585, 8.761, 9.818], [5.684, 2.677, 5.447], [4.465, 9.797, 9.559], [4.687, 1.749, 11.465], [8.303, 0.71, 10.465], [8.797, 4.752, 7.509], [6.474, 7.137, 12.046], [0.773, 5.557, 9.344], [2.145, 7.383, 7.939], [10.11, 0.345, 8.631], [5.162, 4.287, 10.03], [2.226, 7.355, 14.044], [3.091, 1.961, 11.337], [0.971, 0.713, 7.868], [4.201, 2.12, 5.873], [4.209, 0.537, 5.511], [8.827, 8.846, 5.964], [8.15, 1.556, 12.984], [8.668, 10.261, 9.226], [0.707, 1.694, 6.586], [6.186, 9.282, 5.944], [2.077, 8.446, 6.706], [9.853, 7.606, 6.274], [4.667, 9.713, 6.332], [4.588, 2.888, 14.104], [3.927, 7.73, 12.111], [8.959, 6.121, 10.191], [3.727, 3.75, 9.448], [0.854, 7.152, 8.904], [10.034, 4.871, 10.211], [7.365, 2.613, 7.578], [5.553, 3.114, 11.095], [4.688, 10.034, 7.92], [2.928, 9.726, 10.012], [0.004, 6.023, 14.643], [0.479, 7.954, 10.278], [4.271, 9.054, 14.462], [10.065, 7.369, 7.9], [2.804, 2.816, 5.3], [7.881, 3.848, 8.496], [5.135, 0.545, 10.438], [8.401, 0.305, 12.096], [1.689, 9.894, 7.311], [1.978, 3.761, 7.577], [9.044, 3.644, 9.658], [4.855, 5.78, 10.575], [3.549, 8.567, 6.031], [7.71, 10.076, 7.967], [3.239, 8.438, 13.391], [0.399, 4.864, 15.698], [2.926, 2.761, 8.446], [8.186, 3.61, 5.281], [1.425, 3.113, 6.192], [5.244, 8.392, 9.957], [7.555, 8.08, 12.782], [7.288, 9.609, 12.378], [5.118, 7.281, 11.137], [0.918, 1.833, 12.84], [3.935, 4.083, 13.265], [9.369, 7.627, 10.582], [9.304, 6.249, 5.538], [7.235, 2.443, 5.956], [7.643, 9.903, 6.357], [7.726, 0.898, 5.665], [6.49, 4.458, 9.085], [-0.305, 5.162, 17.049], [0.268, 4.088, 5.621], [0.856, 7.983, 5.723], [7.909, 5.026, 24.626], [3.592, 10.312, 19.08], [1.365, 3.273, 24.25], [5.139, 8.976, 17.269], [7.907, 1.526, 24.622], [-0.107, 10.274, 22.865], [9.28, 8.523, 23.152], [4.226, 3.305, 19.231], [9.354, 3.378, 18.938], [-0.109, 3.275, 22.863], [4.826, 8.65, 19.219], [6.756, 4.753, 20.167], [9.177, 5.034, 20.997], [2.616, 10.281, 22.667], [3.717, 8.502, 21.026], [1.366, 10.274, 24.253], [1.366, 6.772, 24.246], [6.616, 6.773, 24.254], [1.357, 1.665, 20.524], [2.467, 3.257, 20.455], [4.032, 8.526, 23.149], [2.168, 10.36, 20.514], [2.66, 8.526, 24.619], [7.918, 10.433, 20.458], [2.351, 6.83, 20.592], [3.856, 5.169, 20.988], [6.612, 3.273, 24.251], [6.02, 10.024, 20.042], [5.001, 5.285, 19.305], [8.152, 3.21, 20.45], [0.217, 1.525, 24.679], [3.715, 6.885, 19.05], [2.66, 5.023, 24.617], [9.279, 1.524, 23.151], [-0.019, 5.044, 19.025], [5.468, 8.528, 24.679], [5.142, 3.273, 22.861], [3.869, 1.541, 21.017], [6.923, 1.808, 19.66], [1.328, 4.967, 20.601], [4.97, 1.342, 19.319], [2.618, 6.775, 22.663], [1.1, 6.929, 18.911], [5.144, 6.776, 22.864], [4.027, 1.523, 23.151], [0.219, 5.027, 24.676], [8.81, 8.492, 20.996], [7.867, 10.274, 22.668], [6.615, 10.274, 24.251], [9.278, 5.024, 23.152], [7.91, 8.524, 24.624], [-0.152, 8.495, 19.415], [0.219, 8.521, 24.677], [7.844, 6.566, 20.558], [3.366, 3.45, 17.085], [2.044, 4.714, 15.845], [8.773, 9.794, 18.808], [-0.025, 3.511, 14.933], [1.812, 3.616, 18.4], [7.866, 6.774, 22.668], [-0.106, 6.773, 22.857], [5.467, 5.024, 24.676], [7.35, 10.584, 16.139], [5.932, 2.928, 14.952], [4.031, 5.024, 23.147], [5.466, 1.523, 24.677], [2.613, 3.27, 22.664], [2.658, 1.526, 24.627], [4.572, 1.667, 17.349], [7.864, 3.278, 22.667], [9.048, 1.478, 21.077], [5.146, 10.275, 22.858], [10.593, 4.462, 11.655], [0.969, 9.992, 18.85], [9.078, 6.705, 19.02], [4.912, 1.554, 13.083], [7.78, 7.976, 16.857], [-0.599, 1.094, 17.072], [0.044, 8.217, 14.022], [2.118, 9.549, 12.941], [7.913, 7.819, 14.292], [4.55, 5.0, 17.329], [1.716, 3.725, 13.242], [1.426, 0.388, 11.338], [9.047, 7.598, 12.159], [3.358, 2.453, 15.111], [1.111, 8.524, 20.978], [8.076, 3.937, 13.473], [2.804, 7.344, 16.598], [-0.159, 8.905, 15.942], [6.254, 7.13, 19.446], [5.415, 0.316, 15.624]]}, "run_times": ["melt and quench of 2 cells with the learned potential PET-MAD, 64 runs (164 atoms): 2,146 to 8,077 s each on 4 vCPUs (AMD EPYC, Intel Xeon).", "r²SCAN relaxation, 128 runs (164 atoms): 296 to 2,464 s each on 16 vCPUs (AMD EPYC, Intel Xeon).", "HSE06 single point, 4 runs (164 atoms): 992 to 1,272 s each on 16 vCPUs (Intel Xeon)."]}